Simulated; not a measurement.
{"formula": "Fe3Ni12Cu", "space_group": "P4/mmm", "property": "relaxed structure and formation energy", "method": {"name": "r²SCAN", "program": "dft", "known_error": "On magnetic metals in our tests, it missed measured formation enthalpies by 0.08 eV per atom and volumes by 2% on average. Its competing phases and elements may have used any of our builds. Put on one zero, their energies agreed within 0.13 meV per atom in nine of ten, but about one magnetic run in fifty ended in another state."}, "notes": ["A learned potential took the relaxation's first steps, and DFT finished it. No distortion of lower symmetry was looked for, except any that an order of spins or orbitals brings, so the crystal may be unstable against one.", "The hull is built from a list of measured and predicted phases of these elements, in the same method. Most of those were relaxed by a learned potential and then loosely by DFT, which in a few left the potential's cell as it was.", "In our tests the cohesive energies of 22 transition metals missed by 0.4 eV per atom on average, and a compound carries its elements' errors in proportion.", "The states at the Fermi level are averaged over about 0.1 eV.", "A label such as Fe1 counts that element's sites, in the structure's order.", "The formation energy is relative to ferromagnetic bcc Fe, ferromagnetic fcc Ni and fcc Cu.", "Our list of phases has no other structure of this formula, so none was compared.", "r²SCAN puts the magnetic metals Cr, Fe and Co too low in energy beside many of their compounds, so one that has been made can seem unstable, most of all where that element is among its competing phases. In our tests, the formation energies of CoSb, Co₂P, Zr₂Co, HfCo₂, FeGe, FeSi and Cr₃Si lay about 0.1 to 0.2 eV per atom above measured ones, but those of Pt's alloys with Cr or Fe (CrPt₃, FePt, FePt₃ and Fe₃Pt) lay about as far below.", "r²SCAN can give a metal moments that are too large, or that the real one lacks, and can choose the wrong order."], "structure": {"cell": {"a": 3.512, "c": 14.021}, "sites": [["Fe", "1a", 0, 0, 0], ["Fe", "2g", 0, 0, 0.2525], ["Ni", "1c", 0.5, 0.5, 0], ["Ni", "1d", 0.5, 0.5, 0.5], ["Ni", "2h", 0.5, 0.5, 0.2496], ["Ni", "4i", 0, 0.5, 0.1251], ["Ni", "4i", 0, 0.5, 0.3742], ["Cu", "1b", 0, 0, 0.5]], "relaxed_in": "r²SCAN", "before_relaxation": {"source": "a calculated one from the Alexandria database", "space_group": "P4/mmm", "cell": {"a": 3.544, "c": 14.135}, "sites": [["Fe", "1a", 0, 0, 0], ["Fe", "2g", 0, 0, 0.2512], ["Ni", "1c", 0.5, 0.5, 0], ["Ni", "1d", 0.5, 0.5, 0.5], ["Ni", "2h", 0.5, 0.5, 0.2494], ["Ni", "4i", 0, 0.5, 0.1254], ["Ni", "4i", 0, 0.5, 0.3735], ["Cu", "1b", 0, 0, 0.5]]}}, "values": {"formation_energy_eV_per_atom": -0.089, "energy_above_hull_meV_per_atom": 10, "cohesive_energy_eV_per_atom": 4.7, "band_gap_eV": 0.0, "states_at_fermi_level_per_eV_per_atom": 0.62, "unenhanced_sommerfeld_coefficient_mJ_per_K2_per_mol_of_atoms": 1.47, "density_g_per_cm3": 8.98, "volume_Å3_per_atom": 10.81, "magnetic_order": "ferromagnetic", "kind_of_order_is_decided_in_this_method": true, "net_moment_μB_per_formula_unit": 17.47, "dimensions_of_bonding": 3, "is_polar": false, "nearest_neighbours_Å": {"Fe–Ni": 2.45, "Ni–Cu": 2.48, "Ni–Ni": 2.48}, "neighbours": {"Fe1 and Fe2": "12 Ni at 2.45 to 2.50 Å [cuboctahedron]", "Ni1, Ni3 and Ni4": "8 Ni at 2.48 Å and 4 Fe at 2.48 to 2.50 Å [cuboctahedron]", "Ni2": "4 Cu at 2.48 Å and 8 Ni at 2.49 Å [cuboctahedron]", "Ni5": "2 Fe at 2.45 Å, 8 Ni (6 at 2.48 and 2 at 2.49 Å) and 2 Cu at 2.49 Å [cuboctahedron]", "Cu": "12 Ni (4 at 2.48 and 8 at 2.49 Å) [cuboctahedron]"}, "shortest_distances_of_other_pairs_Å": {"Fe–Cu": 3.47, "Fe–Fe": 3.51, "Cu–Cu": 3.51}, "lowest_mixture_of_other_formulas": [{"formula": "FeNi3", "space_group": "Pm-3m", "share_of_atoms": 0.6, "formation_energy_eV_per_atom": -0.13, "structure_is_from": "the Materials Project"}, {"formula": "FeNi8", "space_group": "I4/mmm", "share_of_atoms": 0.338, "formation_energy_eV_per_atom": -0.06, "structure_is_from": "Alexandria"}, {"formula": "Cu", "share_of_atoms": 0.062}], "energy_above_that_mixture_meV_per_atom": 10}, "run_times": {"relaxation_and_ground_state": ["The learned potential PET-OMat, first guess at the structure, which DFT may not use (16 atoms): 10 s on 4 vCPUs (Intel Xeon).", "r²SCAN single point, 5 runs (16 atoms): from 20 s (50 k-points, spin-polarised) to 52 s (256 k-points, spin-polarised, light settings) on 4 vCPUs (Intel Xeon), summing to 3.1 min.", "r²SCAN single point, 14 runs (spin-polarised): from 29 s to 3.9 min (both of those: 32 atoms, 128 k-points, light settings) on 16 vCPUs (Intel Xeon), summing to 21 min.", "r²SCAN relaxation, 2 runs (spin-polarised): 33 s (16 atoms, 256 k-points, 5 steps) and 5.8 min (32 atoms, 576 k-points, 7 steps) on 16 vCPUs (Intel Xeon).", "r²SCAN single point with band energies (16 atoms, 1,200 k-points, bands at 141 k-points, spin-polarised): 92 s on 16 vCPUs (Intel Xeon).", "Together these used 8.0 vCPU-hours."]}}